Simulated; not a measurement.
{"formula": "Ga2Se3", "space_group": "Cc", "property": "spontaneous polarisation and its reversal", "method": {"name": "r²SCAN, by the Berry phase along a path from a relaxed non-polar structure, at 0 K", "program": "Our DFT code, with our own scripts for that structure, the path, the branch and the barrier", "known_error": "The error of these figures isn't known, since our tests against measurement counted no such run."}, "notes": ["Of six far references that were found, DFT was given only the two that a learned potential, PET-OMat, chose after relaxing each itself. No value here is the potential's.", "The search can miss a real ferroelectric, as in our tests it did NaNO₂, which reverses by turning its groups.", "The remaining notes are on the crystal's structure and ground state.", "The gap in r²SCAN is typically 20 to 30% too narrow, by our tests."], "caution": "Some of these results are doubtful; see the notes after them.", "values": {"spontaneous_polarisation_μC_per_cm2": null, "switching_barrier_upper_bound_meV_per_atom": null, "polar_well_depth_upper_bound_meV_per_atom": null, "ideal_switching_field_upper_bound_MV_per_cm": null}, "structure": {"cell": {"a": 6.727, "b": 11.829, "c": 6.696, "beta": 108.6}, "sites": [["Ga", "4a", 0, 0.085, 0], ["Ga", "4a", 0.032, 0.2514, 0.5036], ["Se", "4a", 0.1342, 0.4146, 0.3631], ["Se", "4a", 0.145, 0.2565, 0.8898], ["Se", "4a", 0.1617, 0.0782, 0.3849]], "relaxed_in": "r²SCAN", "starting_structure": "a measured one from the Crystallography Open Database"}, "ground_state": {"method": "r²SCAN", "program": "our DFT code", "energy_above_hull_meV_per_atom": 0, "magnetic_order": "none"}, "notes_on_the_results": {"notes": ["This run failed a check, so its figures are only in these notes, as calculated, and aren't given as values. The route that was found is so long and so high that it says little of the crystal's own polarisation.", "The polarisation came out as 57.9 μC/cm², along [0.45 0 1]. The polarisation is the change from the reference, a non-polar structure halfway to the reversed crystal, on the one branch that the Berry phase follows over 10 points of a path from there to the crystal, which are interpolated and not relaxed. It is the charge that this route carries, and one that moves other atoms, or turns whole molecules, can give another size or the opposite sign.", "Relaxed with its symmetry held, the reference has space group P-1, and came out 391 meV per atom above the crystal.", "With its own axes and origin, it has a = 6.228 Å, b = 6.82 Å, c = 7.361 Å, alpha = 66.66°, beta = 65.59° and gamma = 70.22°, with Ga at 1a (0, 0, 0), Ga at 1f (0.5, 0, 0.5), Ga at 2i (0.0093, 0.6023, 0.6512), Se at 1b (0, 0, 0.5), Se at 1c (0, 0.5, 0), Se at 2i (0.3333, 0.4412, 0.3954) and Se at 2i (0.4075, 0.9363, 0.8662).", "From the reference to the crystal, the crystal's sites move along the polarisation by Ga1 +1.17, Ga2 +0.40, Se1 −0.09, Se2 +0.06 and Se3 +0.03 Å, measured from the mean of the Se atoms. The largest shift in any direction is 2.51 Å, of Ga.", "Barrier to reversal: at most 444 meV per atom, at 48% of the way from the crystal to the reference. The points between the two are interpolated and not relaxed, so the hump may be far smaller or absent on a better path, and another route could be easier. Without the hump, the barrier would be the reference's own height.", "Ideal switching field: at most 253 MV/cm, from the path's steepest slope of the energy against the polarisation, with the whole crystal turning over at once. Real crystals switch at far lower fields, by moving the walls between domains, if they don't break down first.", "The path has a gap at every point that was calculated, and the reference's is 0.38 eV.", "Another reference, in space group P-1, lies 158 meV per atom above the crystal, so the polar well is at most that deep. Its unrelaxed path's barrier is 522 meV per atom. By that route the polarisation would be 4.7 μC/cm² along [−1 0 −0.71], since other atoms end in other places, and so more or less charge is carried across the crystal.", "The search found only far references, which take a large shear, or a shift of over 1.2 Å for some atom or 0.56 Å as a root mean square. A real crystal may well not switch by so long a route.", "A path with a barrier of over 300 meV per atom doesn't show that a field could reverse the crystal.", "The remaining notes are on the crystal's structure and ground state.", "Only estimates put some other structures of this formula higher, so one may still be lower. They rest partly on a stored DFT result in VASP's r²SCAN, shifted by a fit to the scale of our DFT code's r²SCAN, and partly on a structure that a learned potential relaxed, and DFT didn't."]}, "run_times": {"this_property": ["The learned potential PET-OMat, screening of polarisation-switching paths (10 atoms, 6 paths): 28 s on 4 vCPUs (AMD EPYC).", "Our DFT code, r²SCAN relaxation, 4 runs (10 atoms): from 10 s (48 k-points, 6 steps) to 19 s (48 k-points, 16 steps) on 16 vCPUs (AMD EPYC), summing to 61 s.", "Our DFT code, r²SCAN single point, 2 runs (10 atoms): 10 s (150 k-points) and 11 s (180 k-points) on 16 vCPUs (AMD EPYC).", "Our DFT code, r²SCAN single point with band energies, 2 runs (10 atoms): 11 s (48 k-points, bands at 155 k-points) and 13 s (100 k-points, bands at 301 k-points) on 16 vCPUs (AMD EPYC).", "Our DFT code, r²SCAN single point with band energies, 4 runs (10 atoms): from 12 s (48 k-points, bands at 58 k-points) to 20 s (100 k-points, bands at 14 k-points) on 4 vCPUs (AMD EPYC), summing to 60 s.", "Our DFT code, r²SCAN single point with Berry-phase polarisation, 18 runs (10 atoms, 6×6×6 k-mesh): 48 s to 3.5 min each on 16 vCPUs, summing to 23 min.", "Our DFT code, r²SCAN single point with Berry-phase polarisation (10 atoms, 6×6×6 k-mesh): 65 s on 4 vCPUs (AMD EPYC).", "Together these used 6.9 vCPU-hours."]}}